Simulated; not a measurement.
{"formula": "Ba12Pt5Au", "space_group": "C2/m", "property": "Mössbauer parameters", "of": {"nucleus": "197Au"}, "method": {"name": "r²SCAN+rVV10", "program": "dft", "known_error": "Those of linear gold(I) were 11 to 38% too small, and those of square-planar gold(III) up to 1.9 mm/s off, most of all where the measured one is near zero."}, "notes": ["Spin–orbit coupling is left out, which can move the gradients at and beside Pt and Au. In our tests it moved some heavy elements' by next to nothing, and Bi's in Bi₂Se₃ by over half.", "The line was fitted to shifts from −1.47 to +2.45 mm/s, so one outside that range may be further off."], "caution": "Some of these results are doubtful; see the notes after them.", "structure": {"cell": {"a": 7.918, "b": 13.713, "c": 15.187, "beta": 80.07}, "sites": [["Ba", "4i", 0.1156, 0, 0.615], ["Ba", "4i", 0.2969, 0, 0.1111], ["Ba", "8j", 0.2035, 0.1666, 0.8889], ["Ba", "8j", 0.1351, 0.3269, 0.6149], ["Pt", "2a", 0, 0, 0], ["Pt", "4g", 0, 0.3333, 0], ["Pt", "4h", 0, 0.1667, 0.5], ["Au", "2d", 0, 0.5, 0.5]], "relaxed_in": "r²SCAN+rVV10", "starting_structure": "a calculated one from the Alexandria database"}, "values": {"sites": {"Au": {"isomer_shift_mm_per_s": null, "quadrupole_splitting_mm_per_s": -0.02}}}, "ground_state": {"method": "r²SCAN+rVV10", "program": "dft", "energy_above_hull_meV_per_atom": 2, "magnetic_order": "none"}, "notes_on_the_results": {"notes": ["The parameters are for atoms at rest. Velocities are for the γ ray of 77.3 keV. The splitting has the sign of eQVzz, for the ground level's tabulated quadrupole moment Q of +547 mb (Stone, IAEA, INDC(NDS)-0833, 2021).", "At Au the isomer shift comes out as +9.02 mm/s.", "At Au, a coarser mesh of k-points changes the quadrupole splitting by 0.01 mm/s.", "So its gradient, in 10²¹ V/m², isn't given as a value: Vzz = −0.187 at 44° to its shortest bond (to Ba) and η = 0.92.", "By Löwdin's projections in the DFT code, Au's d orbitals hold 9.69 electrons, and dxy + dx²−y² − (dxz + dyz)/2 − dz² is −0.01, with z along the axis of Vzz. These counts move charge from anions to cations, so they compare only between sites with like neighbours, and to about 0.03 electron. A positive imbalance makes Vzz more positive, but uneven p orbitals, which aren't counted, often outweigh it.", "The isomer shift is against a source in Pt, from the density at the nucleus by a straight line that is fitted to the measured shifts of 12 sites. It misses those by nearly a fifth of their range, so the shift isn't given as a value."]}, "run_times": {"this_property": ["r²SCAN+rVV10 single point with electric field gradients (18 atoms, 256 k-points): 96 s on 16 vCPUs (Intel Xeon).", "r²SCAN+rVV10 single point with electric field gradients on a coarser k-mesh as a check (18 atoms, 135 k-points): 2.0 min on 4 vCPUs (Intel Xeon).", "r²SCAN+rVV10 single point (18 atoms, 120 k-points): 2.0 min on 16 vCPUs (AMD EPYC).", "Together these used 66 vCPU-minutes."]}}